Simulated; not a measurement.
{"formula": "Sc6Rh5Al7", "space_group": "P6_3/mcm", "property": "electric field gradients and quadrupole couplings", "method": {"name": "r²SCAN", "program": "dft", "known_error": "In our tests on 74 crystals, 83 quadrupole couplings of various elements lay typically 10% from the measured ones, and within 25% four times in five, though small ones can be far off."}, "notes": ["The gradients are for atoms at rest. Vzz is the tensor's principal value of largest size. A coupling is the size of eQVzz/h, for the isotope's tabulated quadrupole moment Q (Stone, IAEA, INDC(NDS)-0833, 2021). A site's number counts its element's sites in the structure's order."], "caution": "Some of these results are doubtful; see the notes after them.", "structure": {"cell": {"a": 9.162, "c": 8.233}, "sites": [["Sc", "12k", 0.326, 0, 0.0583], ["Rh", "4d", "1/3", "2/3", 0], ["Rh", "6g", 0.8237, 0, 0.25], ["Al", "2b", 0, 0, 0], ["Al", "12j", 0.1666, 0.6701, 0.25]], "relaxed_in": "r²SCAN", "starting_structure": "a guess, made by putting other elements into another crystal's structure, and relaxing or resizing it with learned potentials"}, "values": {"sites": {"Sc": {"Vzz_1e21_V_per_m2": 1.02, "asymmetry": 0.91, "isotope": "45Sc", "quadrupole_coupling_size_MHz": 5.45, "highest_NQR_line_MHz": 1.06}, "Rh1": {"Vzz_1e21_V_per_m2": 0.57, "asymmetry": 0.0}, "Rh2": {"Vzz_1e21_V_per_m2": 5.65, "asymmetry": 0.36}, "Al1": {"Vzz_1e21_V_per_m2": -0.7, "asymmetry": 0.0, "Vzz_axis": "along c", "isotope": "27Al", "quadrupole_coupling_size_MHz": 2.47, "highest_NQR_line_MHz": 0.741}, "Al2": {"Vzz_1e21_V_per_m2": 2.05, "asymmetry": 0.05, "Vzz_axis": "at right angles to c", "isotope": "27Al", "quadrupole_coupling_size_MHz": 7.28, "highest_NQR_line_MHz": 2.18}}}, "ground_state": {"method": "r²SCAN", "program": "dft", "energy_above_hull_meV_per_atom": 0, "magnetic_order": "none"}, "notes_on_the_results": {"notes": ["By Löwdin's projections, Al1's p orbital along the axis of Vzz holds 0.80 electrons, and the two across it 0.89 each on average; Al2's p orbital along the axis of Vzz holds 0.79 electrons, and the two across it 0.88 each on average. These counts move charge from anions to cations, so they compare only between sites with like neighbours, and to about 0.03 electron. In our tests an imbalance of under 0.2 electron followed the gradient poorly.", "At Sc, Rh1 and Rh2, a coarser mesh of k-points may change the gradient by up to a quarter, or by 0.04 × 10²¹ V/m² where it is small.", "Where the asymmetry is near 1, Vzz's sign and axis say little."]}, "run_times": {"this_property": ["r²SCAN single point with electric field gradients, 2 runs (36 atoms): 26 s (5×5×5 k-mesh) and 28 s (252 k-points) on 16 vCPUs (Intel Xeon).", "r²SCAN single point (36 atoms, 6×6×6 k-mesh): 46 s on 16 vCPUs (Intel Xeon).", "Together these used 27 vCPU-minutes."]}}